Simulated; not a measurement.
{"formula": "Zr3FeIr2Ga2Al", "space_group": "Cm", "property": "relaxed structure and formation energy", "method": {"name": "r²SCAN", "program": "dft", "known_error": "On magnetic metals in our tests, it missed measured formation enthalpies by 0.08 eV per atom and volumes by 2% on average. Its competing phases and elements may have used any of our builds. Put on one zero, their energies agreed within 0.13 meV per atom in nine of ten, but about one magnetic run in fifty ended in another state."}, "notes": ["A learned potential took the relaxation's first steps, and DFT finished it. No distortion of lower symmetry was looked for, except any that an order of spins or orbitals brings, so the crystal may be unstable against one.", "The values with spin–orbit coupling rest on a further run, with no atom moved and the spins started along c. All the others leave it out.", "The hull is built from a list of measured and predicted phases of these elements, in the same method. Most of those were relaxed by a learned potential and then loosely by DFT, which in a few left the potential's cell as it was.", "In our tests the cohesive energies of 22 transition metals missed by 0.4 eV per atom on average, and a compound carries its elements' errors in proportion.", "The states at the Fermi level are averaged over about 0.1 eV.", "A label such as Zr1 counts that element's sites, in the structure's order.", "Our list of phases has no other structure of this formula, so none was compared.", "r²SCAN puts the magnetic metals Cr, Fe and Co too low in energy beside many of their compounds, so one that has been made can seem unstable, most of all where that element is among its competing phases. In our tests, the formation energies of CoSb, Co₂P, Zr₂Co, HfCo₂, FeGe, FeSi and Cr₃Si lay about 0.1 to 0.2 eV per atom above measured ones, but those of Pt's alloys with Cr or Fe (CrPt₃, FePt, FePt₃ and Fe₃Pt) lay about as far below.", "r²SCAN can give a metal moments that are too large, or that the real one lacks, and can choose the wrong order."], "caution": "Some of these results are doubtful; see the notes after them.", "structure": {"cell": {"a": 14.712, "b": 6.42, "c": 7.384, "beta": 119.92}, "sites": [["Zr", "4b", 0, 0.2471, 0], ["Zr", "4b", 0.1177, 0.2528, 0.6129], ["Zr", "4b", 0.3065, 0.2512, 0.2259], ["Fe", "4b", 0.3078, 0.2936, 0.6126], ["Ir", "2a", 0.14, 0, 0.9434], ["Ir", "2a", 0.4717, 0, 0.2826], ["Ir", "2a", 0.6362, 0, 0.94], ["Ir", "2a", 0.9756, 0, 0.2856], ["Ga", "2a", 0.1776, 0, 0.3503], ["Ga", "2a", 0.3088, 0, 0.8759], ["Ga", "2a", 0.6653, 0, 0.3279], ["Ga", "2a", 0.808, 0, 0.8976], ["Al", "2a", 0.4383, 0, 0.6128], ["Al", "2a", 0.9505, 0, 0.6134]], "relaxed_in": "r²SCAN", "before_relaxation": {"source": "a calculated one from the Open Quantum Materials Database", "space_group": "Amm2", "cell": {"a": 3.344, "b": 12.59, "c": 7.241}, "sites": [["Zr", "2a", 0, 0, 0], ["Zr", "4d", 0, 0.1963, 0.4216], ["Fe", "2a", 0, 0, 0.6151], ["Ir", "4e", 0.5, 0.1645, 0.1189], ["Ga", "4e", 0.5, 0.1309, 0.744], ["Al", "2b", 0.5, 0, 0.3554]]}}, "values": {"formation_energy_eV_per_atom": -0.759, "energy_above_hull_meV_per_atom": 55, "cohesive_energy_eV_per_atom": 5.79, "band_gap_eV": 0.0, "states_at_fermi_level_per_eV_per_atom": 0.26, "unenhanced_sommerfeld_coefficient_mJ_per_K2_per_mol_of_atoms": 0.62, "density_g_per_cm3": 9.67, "volume_Å3_per_atom": 16.79, "magnetic_order": "ferromagnetic", "kind_of_order_is_decided_in_this_method": false, "net_moment_μB_per_formula_unit": 1.99, "formation_energy_with_spin_orbit_eV_per_atom": -0.757, "band_gap_with_spin_orbit_eV": 0.0, "states_at_fermi_level_with_spin_orbit_per_eV_per_atom": 0.27, "dimensions_of_bonding": 3, "is_polar": true, "nearest_neighbours_Å": {"Fe–Al": 2.48, "Fe–Ga": 2.49, "Ir–Al": 2.62, "Zr–Ir": 2.77}, "neighbours": {"Zr1, Zr2 and Zr3": "4 Ir at 2.77 to 2.83 Å, 1 Fe at 2.81 to 2.86 Å, 4 Ga at 2.91 to 3.06 Å, 2 Al at 2.95 to 3.08 Å and 2 Zr at 3.17 to 3.25 Å", "Fe": "2 Al at 2.48 and 2.69 Å, 4 Ga (2 at 2.49 and 2 at 2.70 Å), 1 Fe at 2.65 Å and 3 Zr (1 at 2.81 and 2 at 2.86 Å)", "Ir1, Ir2, Ir3 and Ir4": "1 Al at 2.62 to 2.72 Å, 2 Ga at 2.68 to 2.77 Å, 6 Zr at 2.77 to 2.83 Å and 2 Ir at 3.21 Å", "Ga1, Ga2, Ga3 and Ga4": "2 Fe at 2.49 to 2.70 Å, 2 Ir at 2.68 to 2.77 Å, 6 Zr at 2.91 to 3.06 Å and 2 Ga at 3.21 Å", "Al1 and Al2": "2 Fe at 2.48 to 2.69 Å, 2 Ir at 2.62 to 2.72 Å, 6 Zr at 2.95 to 3.08 Å and 2 Al at 3.22 Å"}, "shortest_distances_of_other_pairs_Å": {"Ga–Al": 3.32}, "lowest_mixture_of_other_formulas": [{"formula": "ZrIrGa", "space_group": "P-62m", "share_of_atoms": 0.429, "formation_energy_eV_per_atom": -0.932, "structure_is_by_analogy": true}, {"formula": "Zr6Ir5Al7", "space_group": "P6_3/mcm", "share_of_atoms": 0.286, "formation_energy_eV_per_atom": -1.01, "structure_is_by_analogy": true}, {"formula": "ZrGa", "space_group": "I4_1/amd", "share_of_atoms": 0.159, "formation_energy_eV_per_atom": -0.724, "structure_is_from": "the Materials Project"}, {"formula": "ZrFe5", "space_group": "F-43m", "share_of_atoms": 0.095, "formation_energy_eV_per_atom": -0.113, "structure_is_by_analogy": true}, {"formula": "Fe", "share_of_atoms": 0.032}], "energy_above_that_mixture_meV_per_atom": 55}, "notes_on_the_results": {"notes": ["The crystal's relaxation began in space group Amm2 with 9 atoms in the primitive cell, and didn't keep that symmetry.", "The formation energy is relative to ω-Zr (lower in r²SCAN than its usual form), ferromagnetic bcc Fe, fcc Ir, α-Ga and fcc Al.", "The magnetic order is undecided, since an order that lay near or below parallel spins in rougher runs has no final run on this structure."]}, "run_times": {"relaxation_and_ground_state": ["The learned potential PET-OMat, first guess at the structure, which DFT may not use (9 atoms): 7 s on 4 vCPUs (Intel Xeon).", "r²SCAN single point, 8 runs (9 atoms): from 19 s (288 k-points, light settings) to 52 s (384 k-points, spin-polarised, light settings) on 4 vCPUs, summing to 4.1 min.", "r²SCAN single point, 25 runs (spin-polarised): from 9 s (9 atoms, 432 k-points, light settings) to 4.8 min (36 atoms, 192 k-points) on 16 vCPUs (AMD EPYC), summing to 31 min.", "r²SCAN relaxation, 8 runs (spin-polarised): from 30 s (9 atoms, 240 k-points, 7 steps) to 5.4 min (36 atoms, 64 k-points, 11 steps) on 16 vCPUs (AMD EPYC), summing to 20 min.", "r²SCAN single point with band energies (18 atoms, 324 k-points, bands at 394 k-points, spin-polarised): 3.7 min on 16 vCPUs (AMD EPYC).", "r²SCAN single point with density of states (18 atoms, 64 k-points, 512-point k-mesh for the density of states, spin-polarised): 70 s on 16 vCPUs (AMD EPYC).", "r²SCAN+SOC single point with density of states (18 atoms, 64 k-points, 512-point k-mesh for the density of states): 5.1 min on 16 vCPUs (AMD EPYC).", "Together these used 17 vCPU-hours."]}}